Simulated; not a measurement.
{"formula": "Y6Pt13Ga4", "space_group": "Im-3m", "property": "electric field gradients and quadrupole couplings", "method": {"name": "r²SCAN", "program": "dft", "known_error": "These runs use's own PAW data, which differ from the ground state's."}, "notes": ["The gradients are for atoms at rest. Vzz is the tensor's principal value of largest size. A coupling is the size of eQVzz/h, for the isotope's tabulated quadrupole moment Q (Stone, IAEA, INDC(NDS)-0833, 2021). A site's number counts its element's sites in the structure's order.", "Spin–orbit coupling is left out, which can move the gradients at and beside Pt. In our tests it moved some heavy elements' by next to nothing, and Bi's in Bi₂Se₃ by over half."], "caution": "Some of these results are doubtful; see the notes after them.", "structure": {"cell": {"a": 9.498}, "sites": [["Y", "12e", 0.3009, 0, 0], ["Pt", "2a", 0, 0, 0], ["Pt", "24h", 0, 0.3218, 0.3218], ["Ga", "8c", 0.25, 0.25, 0.25]], "relaxed_in": "r²SCAN", "starting_structure": "a measured one from the Crystallography Open Database"}, "values": {"sites": {"Y": {"Vzz_1e21_V_per_m2": 3.49, "asymmetry": 0.0}, "Pt1": {"Vzz_1e21_V_per_m2": 0.0}, "Pt2": {"Vzz_1e21_V_per_m2": 32.3, "asymmetry": 0.41, "Vzz_axis": "along ⟨110⟩"}, "Ga": {"Vzz_1e21_V_per_m2": 13.3, "asymmetry": 0.0, "isotope": "69Ga", "quadrupole_coupling_size_MHz": 54.9, "highest_NQR_line_MHz": 27.4}}}, "ground_state": {"method": "r²SCAN", "program": "dft", "energy_above_hull_meV_per_atom": 0, "magnetic_order": "none"}, "notes_on_the_results": {"notes": ["By Löwdin's projections in the DFT code, Pt2's d orbitals hold 9.02 electrons, and dxy + dx²−y² − (dxz + dyz)/2 − dz² is −0.14, with z along the axis of Vzz. These counts move charge from anions to cations, so they compare only between sites with like neighbours, and to about 0.03 electron. A positive imbalance makes Vzz more positive, but uneven p orbitals, which aren't counted, often outweigh it.", "The gradient at Pt2 is what is left of large parts that cancel.", "At Y and Ga, a coarser mesh of k-points may change the gradient by up to a quarter, or by 0.04 × 10²¹ V/m² where it is small.", "We haven't compared a gradient at Pt2 with measurement, so the known error doesn't cover it."]}, "run_times": {"this_property": ["r²SCAN single point with electric field gradients (23 atoms, 8×8×8 k-mesh): 2.1 min on 4 vCPUs (Intel Xeon).", "r²SCAN single point with electric field gradients on a coarser k-mesh as a check (23 atoms, 6×6×6 k-mesh): 30 s on 4 vCPUs (Intel Xeon).", "r²SCAN single point (23 atoms, 6×6×6 k-mesh): 36 s on 4 vCPUs (AMD EPYC).", "Together these used 13 vCPU-minutes."]}}